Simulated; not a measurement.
{"formula": "La3Ag3Bi4", "space_group": "I-43d", "property": "refractive index and optical absorption", "method": {"name": "r²SCAN+rVV10 by independent particles, moved to HSE06's gap, without excitons, local fields, phonons or spin–orbit coupling", "program": "dft", "known_error": "In our tests on 54 crystals with direct gaps over 1.2 eV, it missed the refractive index measured below the gap by 3% on average, while Abbe numbers were about a quarter too high, and absorption near the edge was often only half the measured."}, "notes": ["If p, d or f levels of Bi form a band edge, spin–orbit coupling mixes them, which can brighten a weak or forbidden transition, though not one that parity forbids. r²SCAN+rVV10 misplaces the f levels of La, so the transitions from or to them are unreliable.", "The onsets share the error of HSE06's gap. In our tests on 56 compounds of Tl, Pb or Bi, HSE06 without spin–orbit coupling missed the measured gap by 0.5 eV on average, and was usually too wide.", "The remaining notes are on the crystal's structure and ground state.", "The ground state's band edges weren't searched for again with spin–orbit coupling, so its gap with that may be too wide. The ground state's two gaps alone don't show whether spin–orbit coupling has inverted the bands.", "With spin–orbit coupling a gap in r²SCAN+rVV10 is usually too narrow, unless the bands are inverted, so it needn't be nearer the real one than the gap without."], "caution": "Some of these results are doubtful; see the notes after them.", "values": {"refractive_index_at_long_wavelengths": 4.78, "electronic_permittivity": 22.8, "refractive_index_at_589_nm": 4.81, "abbe_number": null, "onset_of_direct_absorption_at_1_per_μm_eV": 1.01, "onset_above_band_gap_eV": 0.26, "onset_of_direct_absorption_at_10_per_μm_eV": 1.31, "direct_absorption_at_589_nm_per_μm": 56, "efficiency_of_an_ideal_solar_cell_0.5_μm_thick_by_direct_absorption_percent": 21.1}, "structure": {"cell": {"a": 10.351}, "sites": [["La", "12a", 0.375, 0, 0.25], ["Ag", "12b", 0.875, 0, 0.25], ["Bi", "16c", 0.085, 0.085, 0.085]], "relaxed_in": "r²SCAN+rVV10", "starting_structure": "a calculated one from the Alexandria database"}, "ground_state": {"method": "r²SCAN+rVV10", "program": "dft", "energy_above_hull_meV_per_atom": 38, "magnetic_order": "none"}, "notes_on_the_results": {"notes": ["Every transition is moved up by 0.16 eV, which makes the least direct gap 0.92 eV, as in HSE06. The band gap in HSE06 is 0.76 eV, and without phonons nothing is absorbed between the two.", "The transition across r²SCAN+rVV10's least direct gap, at Γ, is weak: its Kane energy 2|p|²/m is 0.23 eV, as a mean over polarisations. Several states lie at each end, and the Kane energy is summed over those at one end. The first transition at that point whose mean Kane energy is 1 eV or more lies 0.49 eV higher.", "Up to 8 eV, the mean ε₂, smoothed by 0.1 eV, has peaks of 35 at 1.6 eV, 30 at 2.5 eV and 4.7 at 7.0 eV.", "Light of 589 nm lies above the direct gap, so the index there is the real part of a complex one, which we haven't tested and which can change fast with the wavelength. The index doesn't rise from 656 nm to 486, where it is 4.78 and 4.22, so it has no Abbe number.", "Sunlight (AM1.5G) offers 57.2 mA/cm² above the band gap of 0.76 eV, of which a film 500 nm thick on a mirror, with no reflection at its front, absorbs 48.4 by direct transitions. With only the radiative loss of a perfect absorber with that gap, a film's efficiency would be 21.1%.", "Spin–orbit coupling, which is left out, narrows the least direct gap by 0.24 eV, and may move the onsets by as much. A solar cell's efficiency could be far from this one.", "Spin–orbit coupling may invert these bands, which would make this spectrum's edge false.", "The remaining notes are on the crystal's structure and ground state.", "At its size, the gap in r²SCAN+rVV10 is typically 20 to 40% too narrow, by our tests, and can be under half the real one."]}, "run_times": {"this_property": ["HSE06 single point with band energies (20 atoms, 3×3×3 k-mesh, bands at 3 k-points): 77 s on 16 vCPUs (AMD EPYC).", "r²SCAN+rVV10 single point with independent-particle optics (20 atoms, 4×4×4 k-mesh, 321 bands, k·p interpolation between the k-points): 2.5 min on 4 vCPUs (AMD EPYC).", "r²SCAN+rVV10 single point with independent-particle optics (20 atoms, 4×4×4 k-mesh, 1 k-point for the optics, 103 empty bands): 73 s on 4 vCPUs (AMD EPYC).", "Together these used 35 vCPU-minutes."]}}